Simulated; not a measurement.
{"material": "LaAl₀.₇₅In₀.₂₅O₃/Ba₀.₅Sr₀.₅TiO₃ on Ba₀.₅Sr₀.₅TiO₃(001)", "family": "junctions of perovskite oxides", "design": {"substrate": "Ba0.5Sr0.5TiO3", "face": "001", "first": "LaAl0.75In0.25O3", "second": "Ba0.5Sr0.5TiO3"}, "junction": "LaAl₀.₇₅In₀.₂₅O₃/Ba₀.₅Sr₀.₅TiO₃ on Ba₀.₅Sr₀.₅TiO₃(001)", "structure": "perovskite", "substrate": "Ba₀.₅Sr₀.₅TiO₃", "face": "(001)", "method": {"program": "dft", "version": "0.2.0 for most permittivities and relaxations of superlattices", "settings": "PAW at 520 eV. Each layer is relaxed in r²SCAN as a strained bulk crystal. Its band edges are those of a dielectric-dependent hybrid, which is PBE0 with its share of exact exchange set once to the inverse of the layer's electronic permittivity in r²SCAN. r²SCAN adds the shifts from a finer k-mesh and from spin–orbit coupling. The potentials at the atoms of an r²SCAN superlattice line up the two layers, whose middles are held while the interfaces relax, and the barriers are the mean of its two interfaces'."}, "check_against_measurements": {"summary": "The barrier for holes was compared with five measured junctions (Schafranek et al., 2011; Treske et al., 2015; Baniecki et al., 2017; Kim et al., 2019; Hoffmann et al., 2026), which are too few for a verdict. Two of the five are photoemission values that their authors think 0.3 and 0.4 eV too small, and two more junctions were left out since laboratories disagree. Its mean error was 0.58 eV in a value, more than the measured values' mean size of 0.34 eV, and 0.43 eV in a change between two junctions, which beats predicting no change (0.73 eV) only through one of the five. Two barriers calculated as 1.1 eV were measured as 0.16 and 0.30 eV, and one calculated as −0.54 eV as 0.15 eV. HSE06, which hadn't been chosen beforehand, did better on the same five, with 0.37 eV in a value and 0.16 eV in a change. The barrier for electrons did worse than predicting no change, with a mean error of 1.2 eV on six junctions, whose values were derived from valence offsets and gaps, or from tunnelling fits that their authors call underestimates (Kim et al., 2017 and 2019; Cho et al., 2021). Alloys and the gaps are unchecked.", "properties": {"barrier for holes": {"bar": "missed, with too few cases, an error in a change of 0.43 eV, against a bar of 0.35 and 0.73 for predicting no change, and an error in a value of 0.58 eV, against a bar of 0.17", "least_change_taken_as_resolved": "0.75 eV"}}, "failed": {"barrier for electrons": "an error in a change of 0.83 eV, against a bar of 0.13 and 0.27 for predicting no change"}}, "warnings": "An alloy is one small ordered cell, the interfaces are undoped, and the atoms don't vibrate. Whether a layer could be grown, or would relax its strain, separate or take another structure, is untested. Each bulk layer keeps a centre of inversion, so a ferroelectric is calculated unpolarised. The superlattice's free planes can polarise. In five junctions with a titanate, barring their moves in the plane changed the r²SCAN line-up by up to 0.05 eV. Relaxed in the DFT code's r²SCAN, eleven alloys' lattice constants lay from 0.1% below to 0.8% above the interpolated ones, so an alloy's strains can be out by that much. Two B cations in equal amounts are in rock-salt order, whose gap may be far from a random alloy's. The layers share an AO plane at one interface and a BO₂ plane at the other, and the barriers are the mean of the two. Those planes leave no charge even where the cations' valences differ, so any electron gas is left out.", "definitions": "The barrier for electrons is the second layer's conduction edge less the first's, and that for holes is the first's valence edge less the second's. Of the four methods, the last is the result, and the only one that the check against measurements speaks of. The substrate only sets the lattice in the plane. Strain is positive under tension, against a lattice that in an alloy is interpolated linearly between calculated ones.", "barriers_from_the_first_layer_into_the_second_eV": {"r²SCAN": {"electrons": -2.509, "holes": 0.103}, "HSE06": {"electrons": -2.491, "holes": 0.045}, "dielectric-dependent hybrid": {"electrons": -2.691, "holes": -0.278}, "that hybrid with spin–orbit coupling": {"electrons": -2.707, "holes": -0.282}}, "calculated_alignment": "straddling (type I)", "layers": [{"material": "LaAl₀.₇₅In₀.₂₅O₃", "is_an_ordered_model_of_an_alloy": true, "strains_along_the_cell_vectors_in_the_plane_percent": [1.9, 1.9], "principal_strains_in_the_plane_percent": [1.9, 1.9], "strain_along_the_growth_percent": -0.97, "mean_bonds_A": {"In–O": 2.125, "Al–O": 1.942}, "mean_B_O_B_angles_degrees": {"in the plane": 160.4, "across the plane": 159.5}, "electronic_permittivity_r2scan": 4.38, "share_of_exact_exchange": 0.228, "orbitals_of_the_edges_r2scan": {"valence": {"O 2p": 0.935, "La 5p": 0.011, "La 5d": 0.04, "La 4f": 0.01}, "conduction": {"O 2s": 0.032, "O 2p": 0.052, "La 5d": 0.575, "La 4f": 0.336}}, "gap_eV": {"r²SCAN": 4.619, "HSE06": 5.721, "dielectric-dependent hybrid": 6.271, "that hybrid with spin–orbit coupling": 6.275}, "structure_before_relaxing_A": {"symbols": ["O", "O", "O", "O", "O", "O", "O", "O", "O", "O", "O", "O", "In", "Al", "Al", "Al", "La", "La", "La", "La"], "cell": [[5.586, 0.0, 0.0], [0.0, 5.586, 0.0], [0.0, 0.0, 7.665079]], "positions": [[1.25685, 1.53615, -0.191645], [4.04985, 1.25685, 0.191645], [1.53615, 4.32915, -0.191645], [4.32915, 4.04985, 0.191645], [0.279274, 0.0, 1.91627], [2.513726, 2.793, 1.91627], [1.25685, 1.53615, 4.024184], [4.04985, 1.25685, 3.640895], [1.53615, 4.32915, 4.024184], [4.32915, 4.04985, 3.640895], [-0.279274, 0.0, 5.748809], [3.072274, 2.793, 5.748809], [0.0, 0.0, 0.0], [2.793, 2.793, 0.0], [0.0, 0.0, 3.832539], [2.793, 2.793, 3.832539], [2.793, 0.0, 1.91627], [0.0, 2.793, 1.91627], [2.793, 0.0, 5.748809], [0.0, 2.793, 5.748809]]}, "structure_after_relaxing_A": {"symbols": ["O", "O", "O", "O", "O", "O", "O", "O", "O", "O", "O", "O", "In", "Al", "Al", "Al", "La", "La", "La", "La"], "cell": [[5.586, 0.0, 0.0], [0.0, 5.586, 0.0], [0.019076, -0.059329, 7.676587]], "positions": [[1.237757, 1.690772, 7.443112], [3.830399, 1.20853, 0.232564], [1.774676, 4.318141, 7.444022], [4.367319, 3.835899, 0.233474], [0.357323, -0.016988, 2.05519], [2.461931, 2.83739, 1.955299], [1.432662, 1.355978, 4.05845], [4.216471, 1.394408, 3.592472], [1.388605, 4.132263, 4.084115], [4.172413, 4.170693, 3.618136], [5.247753, -0.042341, 5.621397], [3.143145, 2.689281, 5.721287], [-0.0, 0.0, -0.0], [2.793, 2.793, -0.0], [0.009538, -0.029664, 3.838293], [2.802538, 2.763336, 3.838293], [2.801213, -0.106071, 1.979843], [0.017575, 2.72245, 1.98507], [2.803862, 0.046742, 5.696744], [0.001501, 2.804221, 5.691516]]}}, {"material": "Ba₀.₅Sr₀.₅TiO₃", "is_an_ordered_model_of_an_alloy": true, "strains_along_the_cell_vectors_in_the_plane_percent": [0.0, 0.0], "principal_strains_in_the_plane_percent": [-0.0, -0.0], "strain_along_the_growth_percent": -0.02, "mean_bonds_A": {"Ti–O": 1.975}, "mean_B_O_B_angles_degrees": {"in the plane": 178.2, "across the plane": 180.0}, "electronic_permittivity_r2scan": 5.85, "share_of_exact_exchange": 0.171, "orbitals_of_the_edges_r2scan": {"valence": {"O 2p": 0.999}, "conduction": {"Ti 3d": 0.999}}, "gap_eV": {"r²SCAN": 2.213, "HSE06": 3.275, "dielectric-dependent hybrid": 3.302, "that hybrid with spin–orbit coupling": 3.286}, "structure_before_relaxing_A": {"symbols": ["O", "O", "O", "O", "O", "O", "O", "O", "O", "O", "O", "O", "Ti", "Ti", "Ti", "Ti", "Ba", "Sr", "Ba", "Sr"], "cell": [[5.586, 0.0, 0.0], [0.0, 5.586, 0.0], [0.0, 0.0, 7.9]], "positions": [[1.25685, 1.53615, -0.197495], [4.04985, 1.25685, 0.197495], [1.53615, 4.32915, -0.197495], [4.32915, 4.04985, 0.197495], [0.279307, 0.0, 1.975], [2.513693, 2.793, 1.975], [1.25685, 1.53615, 4.147495], [4.04985, 1.25685, 3.752505], [1.53615, 4.32915, 4.147495], [4.32915, 4.04985, 3.752505], [-0.279307, 0.0, 5.925], [3.072307, 2.793, 5.925], [0.0, 0.0, 0.0], [2.793, 2.793, 0.0], [0.0, 0.0, 3.95], [2.793, 2.793, 3.95], [2.793, 0.0, 1.975], [0.0, 2.793, 1.975], [2.793, 0.0, 5.925], [0.0, 2.793, 5.925]]}, "structure_after_relaxing_A": {"symbols": ["O", "O", "O", "O", "O", "O", "O", "O", "O", "O", "O", "O", "Ti", "Ti", "Ti", "Ti", "Ba", "Sr", "Ba", "Sr"], "cell": [[5.586, 0.0, 0.0], [0.0, 5.586, 0.0], [0.0, 0.0, 7.898296]], "positions": [[1.375028, 1.418006, 7.898141], [4.211375, 1.418339, 0.000289], [1.374625, 4.167661, 7.898007], [4.210972, 4.167994, 0.000155], [0.000126, -0.000227, 1.974574], [2.79262, 2.793185, 1.974574], [1.375028, 1.418006, 3.949303], [4.211375, 1.418339, 3.948859], [1.374625, 4.167661, 3.949437], [4.210972, 4.167994, 3.948993], [5.585874, 0.000227, 5.923722], [2.79338, 2.792815, 5.923722], [-0.0, -0.0, 0.0], [2.793, 2.793, 0.0], [-0.0, -0.0, 3.949148], [2.793, 2.793, 3.949148], [2.792958, -7.7e-05, 1.974574], [1.8e-05, 2.792976, 1.974574], [2.793042, 7.7e-05, 5.923722], [-1.8e-05, 2.793024, 5.923722]]}}], "superlattice": {"thicknesses_A": {"Ba₀.₅Sr₀.₅TiO₃": 21.7, "LaAl₀.₇₅In₀.₂₅O₃": 24.9}, "atoms_held": [1, 3, 6, 8, 11, 14, 17, 20, 23, 26, 29, 31, 34, 36, 39, 42, 45, 48, 51, 53, 56, 59, 63, 66, 70, 73, 76, 79, 82, 85, 89, 92, 95, 98, 102, 105, 108, 111, 115, 118], "structure_before_relaxing_A": {"symbols": ["O", "O", "O", "O", "O", "O", "O", "O", "O", "O", "O", "O", "O", "O", "O", "O", "O", "O", "O", "O", "O", "O", "O", "O", "O", "O", "O", "O", "O", "O", "O", "O", "O", "Ti", "Ti", "Ti", "Ti", "Ti", "Ti", "Ti", "Ti", "Ti", "Ti", "Ti", "Ba", "Ba", "Ba", "Sr", "Sr", "Sr", "Ba", "Ba", "Sr", "Sr", "Sr", "O", "O", "O", "O", "O", "O", "O", "O", "O", "O", "O", "O", "O", "O", "O", "O", "O", "O", "O", "O", "O", "O", "O", "O", "O", "O", "O", "O", "O", "O", "O", "O", "O", "O", "O", "O", "O", "O", "O", "In", "In", "In", "Al", "Al", "Al", "Al", "Al", "Al", "Al", "Al", "Al", "Al", "La", "La", "La", "La", "La", "La", "La", "La", "La", "La", "La", "La", "La"], "cell": [[5.586, 0.0, 0.0], [0.0, 5.586, 0.0], [0.061997, -0.192819, 46.669222]], "positions": [[1.437025, 1.225187, 46.669067], [1.375028, 1.418006, 7.898141], [1.375028, 1.418006, 15.796437], [4.211375, 1.418339, 7.898585], [4.211375, 1.418339, 15.796881], [1.436622, 3.974842, 46.668933], [1.374625, 4.167661, 7.898007], [1.374625, 4.167661, 15.796303], [4.210972, 4.167994, 7.898451], [4.210972, 4.167994, 15.796747], [5.586126, -0.000227, 1.974574], [5.586126, -0.000227, 9.87287], [5.586126, -0.000227, 17.771166], [2.79262, 2.793185, 1.974574], [2.79262, 2.793185, 9.87287], [2.79262, 2.793185, 17.771166], [1.375028, 1.418006, 3.949303], [1.375028, 1.418006, 11.847599], [1.375028, 1.418006, 19.745895], [4.211375, 1.418339, 3.948859], [4.211375, 1.418339, 11.847155], [4.211375, 1.418339, 19.745451], [1.374625, 4.167661, 3.949437], [1.374625, 4.167661, 11.847733], [1.374625, 4.167661, 19.746029], [4.210972, 4.167994, 3.948993], [4.210972, 4.167994, 11.847289], [4.210972, 4.167994, 19.745585], [5.585874, 0.000227, 5.923722], [5.585874, 0.000227, 13.822018], [2.79338, 2.792815, 5.923722], [2.79338, 2.792815, 13.822018], [2.79338, 2.792815, 21.720314], [0.0, 0.0, -0.0], [5.586, 0.0, 7.898296], [5.586, 0.0, 15.796592], [2.793, 2.793, 7.898296], [2.793, 2.793, 15.796592], [5.586, 0.0, 3.949148], [5.586, 0.0, 11.847444], [5.586, 0.0, 19.74574], [2.793, 2.793, 3.949148], [2.793, 2.793, 11.847444], [2.793, 2.793, 19.74574], [2.792958, -7.7e-05, 1.974574], [2.792958, -7.7e-05, 9.87287], [2.792958, -7.7e-05, 17.771166], [5.586018, 2.792976, 1.974574], [5.586018, 2.792976, 9.87287], [5.586018, 2.792976, 17.771166], [2.793042, 7.7e-05, 5.923722], [2.793042, 7.7e-05, 13.822018], [5.585982, 2.793024, 5.923722], [5.585982, 2.793024, 13.822018], [5.585982, 2.793024, 21.720314], [1.22345, 1.735269, 23.405986], [1.242526, 1.67594, 31.082573], [1.261602, 1.616611, 38.75916], [3.835168, 1.193698, 23.872025], [3.854244, 1.134369, 31.548612], [3.87332, 1.07504, 39.225199], [3.830399, 1.20853, 0.232564], [1.760369, 4.362638, 23.406896], [1.779445, 4.303309, 31.083483], [1.798521, 4.24398, 38.76007], [4.372088, 3.821067, 23.872935], [4.391164, 3.761738, 31.549522], [4.41024, 3.702409, 39.226109], [4.367319, 3.835899, 0.233474], [0.362092, -0.03182, 25.694651], [0.381168, -0.091149, 33.371238], [0.400244, -0.150478, 41.047825], [2.4667, 2.822558, 25.59476], [2.485776, 2.763229, 33.271347], [2.504852, 2.7039, 40.947934], [1.437431, 1.341146, 27.697911], [1.456507, 1.281817, 35.374498], [1.475583, 1.222488, 43.051085], [4.22124, 1.379576, 27.231933], [4.240316, 1.320247, 34.90852], [4.259392, 1.260918, 42.585107], [1.393374, 4.117431, 27.723576], [1.41245, 4.058102, 35.400163], [1.431526, 3.998773, 43.07675], [4.177182, 4.155861, 27.257597], [4.196258, 4.096532, 34.934184], [4.215334, 4.037203, 42.610771], [5.233446, 0.002156, 21.584271], [5.252522, -0.057173, 29.260858], [5.271598, -0.116502, 36.937445], [5.290674, -0.175831, 44.614032], [3.147914, 2.674449, 29.360748], [3.16699, 2.61512, 37.037335], [3.186066, 2.555791, 44.713922], [5.590769, -0.014832, 23.639461], [5.609845, -0.074161, 31.316048], [5.628921, -0.13349, 38.992635], [2.797769, 2.778168, 23.639461], [2.816845, 2.718839, 31.316048], [2.835921, 2.65951, 38.992635], [2.793, 2.793, 0.0], [5.600307, -0.044496, 27.477754], [5.619383, -0.103825, 35.154341], [5.638459, -0.163154, 42.830928], [2.807307, 2.748504, 27.477754], [2.826383, 2.689175, 35.154341], [2.845459, 2.629846, 42.830928], [2.805982, 5.465097, 25.619304], [2.825058, 5.405768, 33.295891], [2.844134, 5.346439, 40.972478], [5.608344, 2.707618, 25.624531], [5.62742, 2.648289, 33.301118], [0.060496, 2.58896, 40.977705], [2.789555, 0.091239, 21.659618], [2.808631, 0.03191, 29.336205], [2.827707, -0.027419, 37.012792], [2.846783, -0.086748, 44.689379], [5.59227, 2.789389, 29.330977], [5.611346, 2.73006, 37.007564], [5.630422, 2.670731, 44.684151]]}, "structure_after_relaxing_A": {"symbols": ["O", "O", "O", "O", "O", "O", "O", "O", "O", "O", "O", "O", "O", "O", "O", "O", "O", "O", "O", "O", "O", "O", "O", "O", "O", "O", "O", "O", "O", "O", "O", "O", "O", "Ti", "Ti", "Ti", "Ti", "Ti", "Ti", "Ti", "Ti", "Ti", "Ti", "Ti", "Ba", "Ba", "Ba", "Sr", "Sr", "Sr", "Ba", "Ba", "Sr", "Sr", "Sr", "O", "O", "O", "O", "O", "O", "O", "O", "O", "O", "O", "O", "O", "O", "O", "O", "O", "O", "O", "O", "O", "O", "O", "O", "O", "O", "O", "O", "O", "O", "O", "O", "O", "O", "O", "O", "O", "O", "O", "In", "In", "In", "Al", "Al", "Al", "Al", "Al", "Al", "Al", "Al", "Al", "Al", "La", "La", "La", "La", "La", "La", "La", "La", "La", "La", "La", "La", "La"], "cell": [[5.586, 0.0, 0.0], [0.0, 5.586, 0.0], [0.061997, -0.192819, 46.669222]], "positions": [[1.478198, 1.235026, 46.460242], [1.375028, 1.418006, 7.898141], [1.335591, 1.4059, 15.768673], [4.211375, 1.418339, 7.898585], [4.185384, 1.419862, 15.827151], [1.486823, 4.003205, 46.447332], [1.374625, 4.167661, 7.898007], [1.337934, 4.168188, 15.760547], [4.210972, 4.167994, 7.898451], [4.176283, 4.158512, 15.824209], [5.646597, -0.011981, 1.925426], [5.586126, -0.000227, 9.87287], [5.656218, -0.026566, 17.769443], [2.70464, 2.802653, 1.910384], [2.79262, 2.793185, 9.87287], [2.668765, 2.795139, 17.758473], [1.361873, 1.383764, 3.936778], [1.375028, 1.418006, 11.847599], [1.427573, 1.353273, 19.900793], [4.215488, 1.385498, 3.883357], [4.211375, 1.418339, 11.847155], [4.236084, 1.40864, 19.618813], [1.366831, 4.137865, 3.940182], [1.374625, 4.167661, 11.847733], [1.451561, 4.192709, 19.90947], [4.194382, 4.13988, 3.883267], [4.210972, 4.167994, 11.847289], [4.214101, 4.153225, 19.641214], [5.5697, -0.01177, 5.90171], [5.585874, 0.000227, 13.822018], [2.804698, 2.788878, 5.914154], [2.79338, 2.792815, 13.822018], [3.031574, 2.704572, 21.684613], [-0.041956, 0.017442, 0.003471], [5.586, -0.0, 7.898296], [5.646426, 0.026237, 15.775705], [2.793, 2.793, 7.898296], [2.838629, 2.818725, 15.817078], [5.582287, 0.082191, 3.945801], [5.586, -0.0, 11.847444], [5.587037, 0.096587, 19.712761], [2.771872, 2.870879, 3.858934], [2.793, 2.793, 11.847444], [2.847014, 2.890557, 19.802225], [2.783355, 0.024634, 1.923524], [2.792958, -7.7e-05, 9.87287], [2.806798, 0.025709, 17.759592], [5.573604, 2.830678, 1.959688], [5.586018, 2.792976, 9.87287], [5.608919, 2.839409, 17.72708], [2.789863, 0.014448, 5.906983], [2.793042, 7.7e-05, 13.822018], [5.576842, 2.82337, 5.916067], [5.585982, 2.793024, 13.822018], [5.614832, 2.882792, 21.697613], [1.278164, 1.68628, 23.485002], [1.242526, 1.67594, 31.082573], [1.253731, 1.627541, 38.783639], [3.861207, 1.206944, 23.866754], [3.854244, 1.134369, 31.548612], [3.861756, 1.061362, 39.240212], [4.211643, 1.434536, 0.02343], [1.780834, 4.36972, 23.422965], [1.779445, 4.303309, 31.083483], [1.813729, 4.253588, 38.787011], [4.342378, 3.850015, 23.898878], [4.391164, 3.761738, 31.549522], [4.426231, 3.686181, 39.243681], [4.220986, 4.171787, 0.005876], [0.359869, -0.07472, 25.712941], [0.381168, -0.091149, 33.371238], [0.379577, -0.15416, 41.078359], [2.477012, 2.839328, 25.619684], [2.485776, 2.763229, 33.271347], [2.527977, 2.698723, 40.983952], [1.448154, 1.334088, 27.692278], [1.456507, 1.281817, 35.374498], [1.506162, 1.182875, 43.071187], [4.23339, 1.389742, 27.229025], [4.240316, 1.320247, 34.90852], [4.280698, 1.269394, 42.672278], [1.390291, 4.11161, 27.746754], [1.41245, 4.058102, 35.400163], [1.407819, 3.973235, 43.095096], [4.168946, 4.165063, 27.286051], [4.196258, 4.096532, 34.934184], [4.20781, 4.060993, 42.696284], [5.281432, -0.030954, 21.589727], [5.254051, -0.034418, 29.266876], [5.271598, -0.116502, 36.937445], [5.402873, -0.148426, 44.711723], [3.148038, 2.664845, 29.368375], [3.16699, 2.61512, 37.037335], [3.106719, 2.612697, 44.737342], [5.604838, -0.019749, 23.660396], [5.609845, -0.074161, 31.316048], [5.629252, -0.134157, 39.008629], [2.79128, 2.78343, 23.707392], [2.816845, 2.718839, 31.316048], [2.840909, 2.658149, 39.009902], [2.810954, 2.805416, -0.042222], [5.602049, -0.047934, 27.488474], [5.619383, -0.103825, 35.154341], [5.653298, -0.176524, 42.883741], [2.810214, 2.754497, 27.492855], [2.826383, 2.689175, 35.154341], [2.835307, 2.610007, 42.872589], [2.80673, 5.476322, 25.635939], [2.825058, 5.405768, 33.295891], [2.842878, 5.35049, 41.008689], [5.608128, 2.716186, 25.622765], [5.62742, 2.648289, 33.301118], [0.064292, 2.59239, 41.021439], [2.804094, 0.143383, 21.749762], [2.810352, 0.030777, 29.340567], [2.827707, -0.027419, 37.012792], [2.842965, -0.190675, 44.740695], [5.591914, 2.780859, 29.332671], [5.611346, 2.73006, 37.007564], [5.63173, 2.603574, 44.772621]]}}, "run_times": ["r²SCAN relaxation of a strained layer in the DFT code, 4 runs (20 atoms): 30 to 70 s each on 16 vCPUs (AMD EPYC, Intel Xeon).", "r²SCAN bands and permittivity of a strained layer in the DFT code, 2 runs (20 atoms): 57 to 95 s each on 16 vCPUs (AMD EPYC).", "r²SCAN, HSE06, dielectric-dependent hybrid and spin–orbit levels of a strained layer in the DFT code, 2 runs (20 atoms): 173 to 229 s each on 16 vCPUs (AMD EPYC, Intel Xeon).", "r²SCAN relaxation of the superlattice (120 atoms): 330 s on 16 vCPUs (AMD EPYC)."]}